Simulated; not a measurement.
{"material": "amorphous Si₅₃Zn₃₁Zr₁₆ oxide", "family": "silicate glasses and oxynitrides", "design": {"base": "Si", "second": "Zr", "second_percent": 16, "third": "Zn", "third_percent": 31, "fourth": null, "fourth_percent": 0, "nitrogen": 0}, "nominal_atomic_percent": {"O": 62.83, "Si": 19.7, "Zn": 11.52, "Zr": 5.95}, "method": "One cell of this glass, which learned potentials quenched from the melt and DFT then relaxed. One cell's values scatter about the glass's. Springs kept the hot anions from pairing. So fast a quench leaves more disorder than a real glass has, and the composition may really crystallise or unmix. VASP then calculated the cells in r²SCAN+rVV10 at one k-point, without spin. A cell counts as relaxed if no force is over 0.15 eV/Å. A learned potential proposes how the ions follow a strain or a field, and directions in which it slides are pinned. That can leave one cell's modulus a fifth too high. The moduli are Voigt's averages, an upper bound. Neighbours are counted within 1.32 times the cation's usual distance to its three nearest anions, and their means are over the cations. The mean bond length averages each kind of bond's median. The formation energy is from the elements' crystals and molecules, whose runs had their own cutoff and k-meshes, with no correction. The electrons' responses are plain r²SCAN's. The spectrum is of independent electrons on a finer mesh, with the empty bands raised by HSE06's shift. Tauc's line is fitted where α is 30,000 to 200,000 per cm, and no gap is given where it ends well below the cells' lowest transitions. The index is at 633 nm, from ε∞ in a finite field, with that spectrum's dispersion.", "check_against_measurements": {"summary": "Against measurements on dense films and bulk glasses of oxides and oxynitrides, this method's mean error, and its root-mean-square error in a change, were: density 1% low and 5% (45 cases); Young's modulus 18% low and 21% (29 cases); index 1% high and 3% (34 cases); dielectric constant κ 3% low and 37% (76 cases); Tauc gap 13% low and 23% (31 cases, and 1 with no value). Over amorphous materials of all sorts, they were 1% high and 2% for 50 bond lengths, and 1% high and 13% for 53 coordination numbers. No formation energy or thermal conductivity was compared.", "properties": {"density": {"bar": "met", "least_change_taken_as_resolved": "12%"}, "Young's modulus": {"bar": "missed, with an error in a change of 21% (23% among films), against a bar of 11% and 64% for predicting no change", "least_change_taken_as_resolved": "26%"}, "refractive index": {"bar": "missed, with an error in a change of 4.1% among films, against a bar of 3.5% and 19% for predicting no change", "least_change_taken_as_resolved": "7%"}, "dielectric constant κ": {"bar": "missed, with an error in a change of 37% (45% among films), against a bar of 15% and 90% for predicting no change", "least_change_taken_as_resolved": "57%"}, "Tauc gap": {"bar": "missed, with an error in a change of 23%, against a bar of 9% and 39% for predicting no change", "least_change_taken_as_resolved": "26%"}, "mean bond length": {"bar": "missed, with an error in a change of 2.7% among films, against a bar of 2% and 22% for predicting no change", "least_change_taken_as_resolved": "4%"}, "mean coordination number": {"bar": "missed, with an error in a change of 13% (15% among films), against a bar of 10% and 69% for predicting no change", "least_change_taken_as_resolved": "17%"}}}, "atoms_in_the_cell": {"O": 64, "Si": 20, "Zn": 12, "Zr": 6}, "density_g_per_cm3": 3.698, "youngs_modulus_gpa": 83.274, "mean_coordination": 4.368, "mean_bond_length_angstrom": 1.829, "formation_energy_ev_per_atom": -2.732, "static_dielectric_constant": 9.137, "refractive_index": 1.727, "tauc_gap_ev": 5.359, "bulk_modulus_gpa": 51.636, "shear_modulus_gpa": 33.818, "electronic_dielectric_constant": 2.923, "hse06_gap_between_levels_at_gamma_ev": 5.121, "failures": [], "structure_from_the_learned_potential": {"cubic_cell_side_angstrom": 11.039, "positions_angstrom": {"O": [[0.024, 5.306, 8.487], [4.416, 8.055, 7.062], [5.967, 9.777, 5.688], [2.791, 10.275, 1.417], [5.07, 5.292, 4.926], [2.065, 9.134, 7.791], [9.509, 2.997, 7.44], [5.768, 0.587, 9.969], [9.836, 2.187, 4.683], [2.654, 10.164, 4.009], [10.963, 4.896, 3.739], [10.613, 10.013, 1.086], [1.14, 3.6, 6.172], [2.736, 2.459, 0.045], [6.455, 5.297, 10.81], [8.326, 3.433, 2.996], [4.66, 6.407, 9.361], [9.816, 10.09, 3.565], [0.702, 8.343, 3.664], [6.112, 9.554, 8.318], [4.986, 10.924, 2.921], [4.551, 3.24, 9.229], [1.34, 10.371, 10.095], [7.01, 7.565, 6.648], [3.847, 3.732, 6.548], [9.447, 1.162, 2.175], [1.229, 3.423, 1.981], [2.907, 1.512, 2.68], [1.009, 6.026, 1.625], [9.712, 5.707, 6.265], [8.919, 4.321, 0.021], [10.481, 7.756, 7.987], [5.653, 4.647, 2.266], [2.36, 7.906, 5.537], [6.38, 4.333, 6.99], [8.724, 9.711, 7.964], [2.257, 0.955, 8.328], [7.772, 1.05, 6.852], [6.953, 1.925, 0.81], [7.943, 10.026, 1.734], [8.28, 0.195, 10.039], [4.777, 7.112, 1.002], [2.169, 4.204, 9.263], [7.392, 8.032, 10.869], [9.191, 7.558, 3.955], [4.982, 0.742, 7.393], [1.463, 8.478, 0.754], [3.852, 4.823, 0.258], [6.278, 7.461, 3.349], [3.808, 10.177, 9.295], [8.604, 5.978, 8.699], [8.141, 6.044, 1.765], [10.468, 1.884, 9.583], [1.65, 6.587, 10.161], [7.532, 1.013, 3.871], [7.617, 2.518, 9.312], [5.705, 2.572, 5.16], [3.274, 7.771, 3.106], [10.317, 9.056, 5.821], [10.939, 10.628, 7.825], [2.621, 5.072, 3.548], [10.257, 7.157, 0.048], [2.318, 6.44, 7.635], [1.035, 0.917, 0.938]], "Si": [[4.966, 5.991, 10.876], [9.886, 6.248, 7.764], [1.57, 5.659, 8.85], [2.826, 7.89, 7.073], [10.279, 8.728, 4.264], [5.905, 8.684, 6.888], [9.45, 10.575, 2.065], [2.285, 10.412, 8.765], [3.398, 3.712, 10.233], [1.977, 2.1, 1.497], [5.289, 3.97, 5.816], [1.219, 4.868, 2.738], [5.155, 10.836, 8.708], [1.165, 10.225, 0.689], [3.409, 10.992, 2.807], [7.155, 1.359, 10.327], [0.758, 7.052, 0.387], [2.262, 8.566, 4.082], [8.83, 1.962, 3.468], [10.17, 9.245, 7.407]], "Zn": [[7.761, 9.344, 9.606], [2.551, 4.384, 5.306], [9.569, 3.582, 9.45], [7.453, 7.484, 4.859], [7.22, 8.102, 1.784], [3.38, 8.364, 1.223], [3.653, 2.2, 7.719], [5.493, 4.996, 8.494], [1.201, 1.572, 9.87], [7.574, 2.962, 7.405], [9.5, 5.854, 3.018], [6.627, 0.414, 2.147]], "Zr": [[6.371, 0.695, 5.556], [7.316, 4.031, 1.368], [8.476, 6.327, 10.695], [9.362, 0.815, 8.302], [10.383, 3.81, 5.743], [4.768, 6.143, 3.145]]}}, "structure_relaxed_by_dft": {"cubic_cell_side_angstrom": 10.942, "positions_angstrom": {"O": [[0.008, 5.148, 8.389], [4.348, 7.938, 6.983], [5.947, 9.611, 5.626], [2.835, 10.229, 1.47], [5.049, 5.336, 4.912], [1.915, 8.882, 7.73], [9.487, 2.853, 7.34], [5.59, 0.59, 9.836], [9.904, 2.077, 4.567], [2.63, 10.089, 4.073], [10.892, 4.889, 3.736], [10.504, 9.885, 1.058], [1.239, 3.58, 6.132], [2.725, 2.366, 0.095], [6.406, 5.199, 10.696], [8.301, 3.458, 3.048], [4.625, 6.307, 9.226], [9.698, 10.054, 3.536], [0.69, 8.303, 3.573], [5.989, 9.482, 8.262], [4.994, 10.875, 3.097], [4.555, 3.15, 9.173], [1.354, 10.485, 10.067], [6.983, 7.462, 6.701], [3.877, 3.819, 6.578], [9.305, 1.176, 2.061], [1.292, 3.463, 1.989], [2.959, 1.554, 2.764], [1.042, 6.039, 1.611], [9.587, 5.557, 6.159], [8.859, 4.257, 0.092], [10.321, 7.58, 7.893], [5.583, 4.614, 2.252], [2.327, 7.715, 5.44], [6.434, 4.322, 6.884], [8.753, 9.668, 7.89], [2.082, 1.034, 8.075], [7.689, 0.978, 6.75], [6.797, 1.928, 0.777], [7.834, 9.924, 1.697], [8.12, 0.183, 9.956], [4.776, 7.071, 0.958], [2.138, 4.052, 9.206], [7.304, 7.931, 10.726], [9.105, 7.525, 3.998], [4.895, 0.758, 7.222], [1.511, 8.458, 0.65], [3.804, 4.778, 0.264], [6.209, 7.444, 3.346], [3.555, 10.147, 8.981], [8.504, 5.719, 8.629], [8.053, 6.035, 1.763], [10.36, 1.852, 9.571], [1.653, 6.486, 10.013], [7.498, 1.029, 3.843], [7.545, 2.463, 9.159], [5.627, 2.578, 5.076], [3.262, 7.767, 3.017], [10.379, 9.061, 5.787], [0.103, 10.415, 7.941], [2.623, 5.149, 3.593], [10.193, 7.108, 10.926], [2.291, 6.221, 7.474], [0.991, 0.903, 1.18]], "Si": [[4.927, 5.93, 10.75], [9.747, 6.07, 7.665], [1.555, 5.502, 8.748], [2.769, 7.731, 6.994], [10.198, 8.703, 4.235], [5.84, 8.562, 6.865], [9.343, 10.485, 2.009], [1.93, 10.361, 8.512], [3.403, 3.614, 10.176], [1.987, 2.088, 1.586], [5.28, 3.985, 5.759], [1.254, 4.902, 2.748], [4.96, 10.756, 8.557], [1.164, 10.197, 0.72], [3.412, 10.924, 2.89], [6.982, 1.353, 10.193], [0.794, 7.021, 0.341], [2.241, 8.488, 4.031], [8.801, 1.947, 3.421], [10.186, 9.107, 7.376]], "Zn": [[7.638, 9.262, 9.475], [2.562, 4.715, 5.475], [9.463, 3.567, 9.371], [7.345, 7.462, 4.87], [7.159, 8.026, 1.768], [3.425, 8.368, 1.132], [3.519, 2.204, 7.543], [5.536, 4.85, 8.451], [1.236, 1.677, 9.751], [7.547, 2.885, 7.21], [9.378, 5.806, 3.067], [6.562, 0.437, 2.142]], "Zr": [[6.245, 0.656, 5.448], [7.245, 3.981, 1.394], [8.414, 6.256, 10.609], [9.256, 0.821, 8.277], [10.387, 3.699, 5.656], [4.704, 6.133, 3.117]]}}, "run_times": ["melt and quench on the learned potential PET-MAD-S 1.6 (with VASP's single points, to correct its pressure), 6 runs (100 to 102 atoms): 3,096 to 11,561 s each on 4 vCPUs (AMD EPYC, Intel Xeon).", "r²SCAN+rVV10 relaxation in VASP, 6 runs (100 to 102 atoms): 821 to 1,945 s each on 16 vCPUs (AMD EPYC, Intel Xeon).", "r²SCAN response to a field in VASP, 4 runs (100 to 102 atoms): 1,088 to 3,274 s each on 16 vCPUs (AMD EPYC, Intel Xeon).", "r²SCAN response to a field in VASP (again, by damped steps, as the Born charges had missed their sum rule) (102 atoms): 3,905 s on 16 vCPUs (AMD EPYC).", "r²SCAN+rVV10 force constants in VASP, 4 runs (100 to 102 atoms): 1,039 to 1,553 s each on 16 vCPUs (AMD EPYC).", "r²SCAN+rVV10 elastic constants in VASP, 6 runs (100 to 102 atoms): 1,652 to 3,246 s each on 16 vCPUs (AMD EPYC, Intel Xeon).", "HSE06 levels in VASP, 4 runs (100 to 102 atoms): 237 to 284 s each on 16 vCPUs (AMD EPYC, Intel Xeon).", "r²SCAN optical spectrum in VASP, 4 runs (100 to 102 atoms): 451 to 1,271 s each on 16 vCPUs (AMD EPYC, Intel Xeon)."]}